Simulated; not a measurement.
{"material": "amorphous SiO₂/largely crystalline HfO₂ with an oxide layer of 50% Ca and 50% Dy", "family": "dipole layers between amorphous silica and largely crystalline hafnia", "design": {"dopant": "Ca", "codopant": "Dy", "share": 50}, "added_cations_1e14_per_cm2": {"Ca": 3.63, "Dy": 3.63}, "method": "Learned potentials made this structure. NEP89 quenched the two films, and PET-MAD relaxed them, and then, with every mass set to 25 u, melted the middle of the stack at 5000 K, held it at 3200 K for 4.5 ps, cooled it to 1400 K in 9 ps and then to 100 K, and relaxed it. r²SCAN in our DFT code at 500 eV (PAW, Γ point, dipole correction) then relaxed it for up to 12 steps, towards 0.12 eV/Å. Atoms tagged 0 stayed where the potentials put them, and those tagged 2 moved as one body. The undoped stacks' and crystalline oxides' values were calculated beforehand in our DFT code, with the same PAW files. A threshold shift is the vacuum step of a blank, which is the same stack with a layer of HfO₂, less this stack's. The learned potential is poor for open 4f shells, so it melted Y in place of Dy, and only the DFT relaxation tells the two apart. There Dy is trivalent, with its 4f electrons held in the core, so their levels are left out of the gap.", "check_against_measurements": "This method missed its check: for six elements, differences between mean shifts were 0.32 V off, where 0.25 was allowed and predicting no change gives 0.44. That supports a large change's direction, and not its size. The other quantities are unchecked. No measured shift was compared for Ca. Measured with Dy alone, in other stacks: about −0.25 V from a 1 nm cap, of which an unknown share reached the interface (Van Elshocht et al., Journal of Vacuum Science and Technology B 27, 209, 2009).", "limits": "There is no silicon channel, gate metal or fixed charge, and the layer was put at the interface by hand. The potentials have no explicit long-range electrostatics. PET-MAD's energies favour large dipoles more than r²SCAN's do, so it probably exaggerates differences between layers. The slab's free faces can set its gap. The melt's height is fixed by an assumed volume for each oxide, which the added thickness mostly repeats.", "note": "This is one small glass. Its step scatters from glass to glass by 0.6 to 1.2 V, depending on the layer, so only the mean of many is a prediction. A state's shares are as our DFT code divides it among the atoms, and another division would give other shares.", "caution": "Some of these results are doubtful; see the notes after them.", "zero_of_the_shifts": "The blank only adds HfO₂ to HfO₂, which should shift nothing, yet its vacuum step lies 0.26 ± 0.05 V from that of the stack with no layer, for an unknown cause. So the zero of these shifts is unsure by about that much, and those from the blank were mostly more negative than the measured ones.", "threshold_shift_of_all_cells_V": {"mean": -0.68, "standard_error": 0.082, "cells": 128, "mean_from_the_stack_with_no_layer": -0.415}, "r2SCAN": {"vacuum_step_hafnia_less_silica_eV": 0.72, "slab_gap_eV": 2.506, "highest_filled_state_shares": {"Si": 0.0, "O": 0.96, "Hf": 0.04, "Ca": 0.0, "Dy": 0.0}, "lowest_empty_state_shares": {"Si": 0.39, "O": 0.59, "Hf": 0.0, "Ca": 0.01, "Dy": 0.01}, "threshold_shift_V": -2.515, "largest_force_left_eV_per_angstrom": 0.144, "dopants": {"Ca": {"effective_coordination_number": 5.09, "oxygen_bond_angstrom": 2.357, "share_of_its_oxygens_on_Si": 0.63, "share_of_its_oxygens_on_Hf": 0.53}, "Dy": {"effective_coordination_number": 5.66, "oxygen_bond_angstrom": 2.272, "share_of_its_oxygens_on_Si": 0.55, "share_of_its_oxygens_on_Hf": 0.5}}, "Si_O_Si_bridges": 40, "oxygens_on_one_Si": 15, "O_O_bonds": 0}, "structure_from_the_learned_potentials": {"cell_angstrom": [10.5, 10.5, 29.0], "elements": "Si O O Si O O Si O O O O O O O O O O O Si Si O Si O O O O Si Si O O Si O O Si Si O Si O Si Si O O O O Si Si O O O O O O O Si Si O O O Si Si Si O O Si O O O Si O O O Si O O O O Hf O O O O Hf O O O O Hf O O O O O O Hf O Hf O O Hf O O O O Hf Hf Hf Hf Hf O Hf Hf Hf Hf O Hf Hf Hf O Hf O O O O Hf O Hf O O O O O O O O O O Hf O O Hf O Hf O O Ca O O O Ca Dy O Dy O O O Ca Ca Dy Dy O O O", "tags": "001001101000110110010000100110111011001001111000011011011100100101110101111211211112112222121222212212221121211121221122111221112212122211222112111111111111111111", "positions_angstrom": [[9.808, 4.388, 6.22], [6.827, 3.411, 8.014], [7.39, 8.109, 14.145], [0.954, 9.727, 6.667], [6.502, 7.398, 5.671], [4.106, 7.846, 10.172], [3.015, 4.46, 9.49], [2.878, 5.903, 8.576], [8.035, 7.946, 9.971], [0.759, 0.532, 5.682], [5.803, 4.938, 6.223], [9.678, 7.114, 7.675], [7.248, 5.163, 13.676], [4.695, 1.824, 11.587], [9.866, 4.404, 7.835], [1.692, 6.721, 11.955], [1.133, 1.728, 12.092], [4.779, 7.23, 7.508], [6.358, 0.833, 6.655], [5.021, 0.779, 10.293], [8.28, 4.0, 5.826], [10.03, 7.358, 6.112], [0.396, 3.266, 5.727], [7.738, 0.859, 7.554], [5.994, 4.008, 10.708], [0.888, 8.255, 5.986], [6.811, 3.658, 6.417], [7.731, 9.597, 10.505], [0.959, 9.858, 13.414], [4.859, 0.7, 7.371], [10.484, 4.24, 9.38], [9.644, 6.776, 12.645], [5.014, 3.733, 13.295], [3.263, 0.778, 7.806], [5.817, 3.284, 9.232], [3.448, 4.296, 11.092], [3.914, 7.117, 8.851], [10.159, 9.804, 7.689], [6.035, 8.502, 14.939], [6.037, 6.415, 6.866], [4.265, 3.652, 8.833], [9.303, 2.414, 13.058], [6.017, 1.728, 9.477], [1.568, 3.836, 9.23], [4.761, 3.484, 11.707], [0.844, 1.93, 6.532], [7.196, 6.24, 8.025], [6.655, 10.052, 5.674], [10.175, 5.834, 5.545], [0.481, 4.344, 12.52], [10.339, 5.607, 10.274], [2.39, 1.992, 7.095], [8.165, 9.407, 11.999], [1.875, 0.692, 13.187], [7.415, 8.677, 6.068], [6.082, 10.013, 10.49], [9.928, 3.076, 10.43], [3.584, 0.666, 9.448], [9.21, 0.554, 8.201], [8.287, 7.394, 8.443], [10.448, 2.856, 11.994], [6.299, 2.237, 5.81], [8.869, 8.301, 5.424], [0.305, 5.937, 11.893], [10.222, 1.77, 7.732], [7.022, 2.493, 14.395], [3.305, 10.449, 12.859], [6.355, 4.023, 14.327], [7.6, 8.695, 7.711], [8.748, 0.116, 9.707], [2.43, 9.941, 7.335], [8.604, 1.94, 14.499], [4.299, 2.995, 17.832], [10.058, 5.136, 15.842], [6.116, 5.407, 19.855], [6.112, 9.021, 23.565], [6.03, 4.086, 18.096], [2.583, 8.014, 19.83], [2.614, 9.024, 23.567], [6.091, 2.703, 19.622], [1.132, 8.111, 17.737], [0.821, 6.695, 16.23], [5.878, 4.48, 15.809], [4.358, 6.618, 21.562], [0.849, 5.575, 18.043], [6.298, 7.746, 16.4], [4.357, 2.62, 23.138], [9.61, 6.582, 23.523], [0.86, 9.343, 21.753], [2.61, 3.769, 23.576], [7.608, 2.779, 17.658], [6.108, 1.327, 23.509], [0.931, 3.024, 17.482], [2.611, 10.458, 22.033], [0.853, 1.372, 21.554], [6.112, 10.458, 22.036], [4.356, 1.368, 21.553], [2.171, 7.367, 14.985], [9.612, 10.462, 22.039], [9.612, 9.026, 23.571], [9.612, 5.538, 20.004], [4.361, 9.341, 21.747], [7.861, 1.371, 21.557], [4.362, 7.874, 23.143], [0.778, 1.607, 19.357], [7.776, 1.392, 19.324], [0.858, 2.62, 23.143], [2.591, 4.252, 18.174], [6.105, 3.769, 23.566], [0.757, 6.885, 19.508], [7.903, 6.6, 19.465], [9.381, 3.808, 17.511], [7.863, 7.874, 23.144], [9.411, 7.898, 19.068], [6.109, 5.209, 22.042], [2.609, 5.21, 22.049], [4.362, 6.88, 19.432], [9.554, 2.714, 19.242], [0.861, 7.876, 23.148], [9.608, 1.33, 23.514], [4.371, 5.507, 17.969], [2.614, 0.23, 19.948], [4.252, 0.198, 17.908], [9.61, 5.212, 22.05], [7.864, 6.62, 21.561], [2.6, 9.446, 18.386], [9.591, 0.255, 19.836], [6.039, 0.177, 19.826], [7.861, 4.094, 21.756], [7.864, 9.343, 21.751], [2.64, 5.476, 19.886], [2.611, 6.581, 23.519], [6.259, 7.916, 19.178], [2.606, 1.327, 23.504], [0.86, 4.096, 21.761], [6.114, 6.578, 23.514], [5.88, 9.409, 17.773], [1.014, 0.24, 17.873], [4.356, 4.091, 21.751], [7.859, 2.623, 23.143], [9.608, 3.771, 23.575], [4.333, 1.609, 19.415], [2.5, 2.723, 19.579], [0.856, 6.623, 21.565], [7.461, 6.882, 12.223], [7.686, 10.401, 17.838], [7.915, 5.363, 17.805], [5.677, 9.987, 15.514], [4.182, 6.379, 15.881], [9.416, 9.066, 13.763], [9.762, 7.991, 15.823], [9.707, 9.497, 17.607], [2.405, 4.875, 16.115], [2.243, 1.686, 14.445], [4.081, 8.163, 17.771], [4.647, 1.136, 14.334], [8.042, 6.324, 15.577], [1.084, 3.412, 15.257], [2.758, 8.223, 13.112], [8.742, 0.375, 14.72], [9.432, 2.694, 15.692], [4.794, 7.842, 14.098]]}, "structure_after_r2SCAN": {"cell_angstrom": [10.5, 10.5, 29.0], "elements": "Si O O Si O O Si O O O O O O O O O O O Si Si O Si O O O O Si Si O O Si O O Si Si O Si O Si Si O O O O Si Si O O O O O O O Si Si O O O Si Si Si O O Si O O O Si O O O Si O O O O Hf O O O O Hf O O O O Hf O O O O O O Hf O Hf O O Hf O O O O Hf Hf Hf Hf Hf O Hf Hf Hf Hf O Hf Hf Hf O Hf O O O O Hf O Hf O O O O O O O O O O Hf O O Hf O Hf O O Ca O O O Ca Dy O Dy O O O Ca Ca Dy Dy O O O", "tags": "001001101000110110010000100110111011001001111000011011011100100101110101111211211112112222121222212212221121211121221122111221112212122211222112111111111111111111", "positions_angstrom": [[9.808, 4.388, 6.22], [6.827, 3.411, 8.014], [7.43, 7.72, 13.356], [0.954, 9.727, 6.667], [6.502, 7.398, 5.671], [4.06, 7.86, 10.171], [2.998, 4.471, 9.507], [2.878, 5.903, 8.576], [8.062, 7.964, 9.979], [0.759, 0.532, 5.682], [5.803, 4.938, 6.223], [9.678, 7.114, 7.675], [7.539, 4.637, 13.179], [4.661, 1.825, 11.52], [9.866, 4.404, 7.835], [1.756, 6.383, 11.363], [1.222, 1.517, 11.548], [4.779, 7.23, 7.508], [6.358, 0.833, 6.655], [4.949, 0.711, 10.31], [8.28, 4.0, 5.826], [10.03, 7.358, 6.112], [0.396, 3.266, 5.727], [7.738, 0.859, 7.554], [6.024, 3.996, 10.648], [0.888, 8.255, 5.986], [6.811, 3.658, 6.417], [7.678, 9.654, 10.501], [1.055, 9.584, 12.722], [4.859, 0.7, 7.371], [10.422, 4.114, 9.325], [9.825, 6.576, 12.511], [5.079, 3.631, 13.195], [3.263, 0.778, 7.806], [5.8, 3.225, 9.208], [3.481, 4.3, 11.081], [3.914, 7.117, 8.851], [10.159, 9.804, 7.689], [6.109, 8.216, 14.179], [6.037, 6.415, 6.866], [4.265, 3.652, 8.833], [9.514, 2.036, 12.863], [5.952, 1.67, 9.454], [1.54, 3.853, 9.259], [4.775, 3.451, 11.635], [0.844, 1.93, 6.532], [7.196, 6.24, 8.025], [6.655, 10.052, 5.674], [10.175, 5.834, 5.545], [0.531, 4.076, 12.237], [10.039, 5.427, 10.209], [2.39, 1.992, 7.095], [8.152, 9.807, 11.964], [1.953, 0.441, 12.614], [7.415, 8.677, 6.068], [6.02, 9.947, 10.404], [9.839, 2.869, 10.22], [3.533, 0.638, 9.425], [9.21, 0.554, 8.201], [8.287, 7.394, 8.443], [10.496, 2.573, 11.706], [6.299, 2.237, 5.81], [8.869, 8.301, 5.424], [0.367, 5.692, 11.673], [10.222, 1.77, 7.732], [7.122, 2.106, 14.074], [3.416, 10.278, 12.252], [6.575, 3.673, 13.986], [7.6, 8.695, 7.711], [8.732, 0.1, 9.66], [2.43, 9.941, 7.335], [8.715, 1.582, 14.283], [4.325, 2.813, 17.054], [10.077, 4.908, 15.192], [6.096, 5.264, 19.119], [6.072, 8.807, 22.776], [6.049, 3.937, 17.477], [2.569, 7.852, 19.045], [2.574, 8.81, 22.778], [6.026, 2.495, 18.948], [1.142, 7.913, 16.964], [0.839, 6.468, 15.5], [6.141, 4.337, 15.373], [4.318, 6.405, 20.774], [0.816, 5.381, 17.323], [6.354, 7.529, 15.667], [4.317, 2.407, 22.35], [9.57, 6.368, 22.735], [0.82, 9.129, 20.965], [2.57, 3.555, 22.787], [7.682, 2.731, 17.161], [6.068, 1.114, 22.721], [0.973, 2.858, 16.921], [2.571, 10.244, 21.244], [0.813, 1.159, 20.765], [6.072, 10.245, 21.248], [4.316, 1.154, 20.764], [2.192, 7.156, 14.248], [9.572, 10.249, 21.251], [9.572, 8.812, 22.782], [9.568, 5.269, 19.159], [4.321, 9.127, 20.959], [7.821, 1.158, 20.768], [4.322, 7.661, 22.354], [0.817, 1.404, 18.605], [7.778, 1.225, 18.601], [0.818, 2.407, 22.355], [2.629, 4.055, 17.483], [6.065, 3.556, 22.778], [0.755, 6.738, 18.746], [7.882, 6.523, 18.723], [9.475, 3.821, 17.15], [7.823, 7.661, 22.355], [9.434, 7.746, 18.361], [6.069, 4.995, 21.254], [2.569, 4.996, 21.26], [4.341, 6.727, 18.675], [9.609, 2.511, 18.681], [0.821, 7.663, 22.36], [9.568, 1.116, 22.725], [4.357, 5.337, 17.246], [2.612, 0.023, 19.134], [4.232, 0.049, 16.981], [9.57, 4.998, 21.261], [7.824, 6.407, 20.773], [2.585, 9.264, 17.561], [9.579, 0.039, 19.023], [5.959, -0.041, 19.014], [7.821, 3.881, 20.968], [7.824, 9.13, 20.962], [2.608, 5.312, 19.124], [2.571, 6.368, 22.731], [6.23, 7.757, 18.417], [2.566, 1.114, 22.716], [0.82, 3.882, 20.973], [6.074, 6.365, 22.725], [5.878, 9.24, 17.001], [1.019, 0.066, 17.068], [4.316, 3.878, 20.962], [7.819, 2.409, 22.355], [9.568, 3.558, 22.787], [4.331, 1.396, 18.629], [2.558, 2.532, 18.879], [0.816, 6.41, 20.777], [7.721, 6.21, 11.715], [7.639, 10.274, 17.097], [7.922, 5.289, 17.132], [5.789, 9.723, 14.72], [4.19, 6.139, 15.16], [9.518, 8.83, 13.296], [9.727, 7.741, 15.222], [9.672, 9.391, 16.844], [2.387, 4.665, 15.415], [2.202, 1.365, 13.941], [4.084, 7.987, 16.984], [4.504, 0.935, 14.224], [8.093, 6.078, 14.982], [0.991, 3.16, 14.711], [2.887, 8.017, 12.402], [8.998, 0.035, 14.598], [9.466, 2.465, 15.392], [4.835, 7.557, 13.398]]}, "notes_on_the_results": {"known_limit": "Where our DFT code holds a lanthanide's 4f shell in the core, it uses pslibrary's PAW files with an added f projector. That projector was set by agreement with VASP, so a repeat in VASP isn't wholly independent. "}, "run_times": ["melt and quench of 2 cells with the learned potential PET-MAD, 64 runs (162 atoms): 2,986 to 5,353 s each on 4 vCPUs (AMD EPYC, Intel Xeon).", "r²SCAN relaxation in our DFT code, 128 runs (162 atoms): 137 to 1,012 s each on 16 vCPUs (AMD EPYC, Intel Xeon).", "HSE06 single point in our DFT code, 4 runs (162 atoms): 480 to 729 s each on 16 vCPUs (AMD EPYC)."]}